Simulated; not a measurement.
{"formula": "InAl3Sb4", "space_group": "P-43m", "property": "core-level shift in X-ray photoemission", "of": {"line": "Sb 3d", "reference": "antimony, in space group 166"}, "method": {"name": "r²SCAN without spin–orbit coupling, with a core electron taken out of one atom in a supercell of 32 atoms, and the valence electrons relaxed (ΔSCF). Our own script subtracts the reference crystal's result", "program": "VASP 6.6.1, with our DFT code and pydefect 0.10.1 for a charged supercell's images", "known_error": "In our tests on 31 lines of mostly covalent crystals with a gap and no oxygen or halogen, it missed the measured shifts by 0.3 eV on average, usually too high, and by about 0.9 in diamond, AlN and ZnS, while in ionic oxides most shifts were about 1 eV too high."}, "notes": ["The hole leaves the supercell charged. The screening part includes a correction of +0.19 eV for its periodic images, with the electrons' permittivity of 11.0 that our DFT code gives in r²SCAN.", "Counted from the valence band's top, as the known error's measurements of such crystals are too, a shift tells as much of that top as of the atom's charge. Counted from the Fermi level, as most spectra are, the line would lie higher by up to that top's real distance from the conduction band. The top is r²SCAN's, whose error differs between kinds of state, so a small shift between two crystals with unlike tops may be the functional's.", "If the valence band's top is mainly of the p states of Sb, spin–orbit coupling would raise it, and the shift with it, by tenths of an eV.", "A positive shift is a higher binding energy than the reference's. The initial-state part is from the level's depth in the ground state, and the screening part is positive where the hole is screened less well than in the reference. Satellites, vibrations and surfaces are left out.", "The level's depth is from the crystal's own cell, and the screening part from two runs of the supercell with the same settings, with the hole and without. There the hole's atom is a species of its own, and the others may have softer PAW files.", "The reference was calculated at its measured structure.", "The remaining notes are on the crystal's structure and ground state.", "Without spin–orbit coupling, a narrow gap in r²SCAN+rVV10 of a compound of Sb, Te, Hg or Tl can be too wide as well as too narrow.", "With spin–orbit coupling a gap in r²SCAN+rVV10 is usually too narrow, so it needn't be nearer the real one than the gap without."], "values": {"binding_energy_from_the_valence_band_top_eV": 527.38, "binding_energy_shift_eV": -0.82, "initial_state_part_eV": -1.31, "screening_part_eV": 0.49, "counted_from": "the valence band's top", "reference_counted_from": "the Fermi level"}, "structure": {"cell": {"a": 6.245}, "sites": [["In", "1a", 0, 0, 0], ["Al", "3c", 0, 0.5, 0.5], ["Sb", "4e", 0.2582, 0.2582, 0.2582]], "relaxed_in": "r²SCAN+rVV10", "starting_structure": "an ordered model of a disordered alloy, made by putting other elements into a structure from the Materials Project or the Crystallography Open Database and relaxing it with the learned potential PET-OMat"}, "ground_state": {"method": "r²SCAN+rVV10", "program": "our DFT code", "energy_above_hull_meV_per_atom": 6, "magnetic_order": "none"}, "run_times": {"this_property": ["Our DFT code, r²SCAN DFPT permittivity and Born charges with their ground state (8 atoms, 5×5×5 k-mesh, 7×7×7 k-mesh for the density and further k-points of its own for the field's response): 26 s on 16 vCPUs (AMD EPYC).", "pydefect, image-charge correction: 2 s on 4 vCPUs (Intel Xeon).", "Its runs, timed or not, include those on its reference."]}}